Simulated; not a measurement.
{"formula": "CrMn2", "space_group": "P-3m1", "property": "orbital make-up of the electronic states", "method": {"name": "r²SCAN, with Löwdin's projections of the states", "program": "our DFT code", "known_error": "In our tests on 61 crystals, our DFT code and VASP agreed within 0.05 eV on a centre and 1 point on a share nine times in ten, but another choice of orbitals often changes a share by 10 to 60% of itself, and typically moves a centre by 0.1 eV, or by 0.3 for an early metal's d and 0.7 for a metal's p."}, "notes": ["Our DFT code projects the states on free atoms' orbitals, made orthogonal by Löwdin's method, and our own script averages over energy, so counts and shares are approximate.", "A shell's centre is the mean energy of the middle 80% of its filled states, over all its element's atoms, and its marks are the means around their 10% and 90% points. Its count includes its share of the bonds, so a formally empty shell has one too.", "Energies are from the Fermi level, and states are counted down to −12 eV, or −17 for Cr 3d. A shell may have gaps between its marks, so its centre is a mean and needn't be a level. Weight in a distant band can pull a mark far out, and the centre too.", "Densities of states are of both spins, and are converged to about 5%, except beside narrow peaks and in dips. Those at the Fermi level are averaged over about 0.1 eV, so beside a steep edge they take in its tail.", "The rest of the states lies in shells that aren't named, such as most elements' outer s, or in no orbital, as between the atoms. Most metals' empty p shells aren't projected on, so their neighbours' counts and shares take in part of that weight.", "The remaining notes are on the crystal's structure and ground state.", "r²SCAN puts the magnetic metals Cr, Fe and Co too low in energy beside many of their compounds, so one that has been made can seem unstable, most of all where that element is among its competing phases.", "r²SCAN can give a metal moments that are too large, or that the real one lacks, and can choose the wrong order.", "r²SCAN's large moments on Cr or Mn made several metals' volumes over 5% too large in our tests."], "caution": "The crystal's structure or ground state is in some doubt; see the notes after the results.", "values": {"filled_shells": {"Cr 3d": {"electrons_per_atom": 5.0, "centre_eV": -2.49, "lower_mark_eV": -4.1, "upper_mark_eV": -1.2}, "Mn 3d": {"electrons_per_atom": 5.6, "centre_eV": -3.49, "lower_mark_eV": -4.5, "upper_mark_eV": -1.5}}, "states_at_the_fermi_level_per_eV_per_atom": 0.68, "mean_states_per_eV_per_atom_in_ranges_from_the_fermi_level": {"−1.5 to 0 eV": 0.54, "−0.3 to 0 eV": 0.62, "0 to 0.3 eV": 0.78, "0 to 1.5 eV": 1.27}, "shares_at_the_fermi_level_percent": {"Mn 3d": 48, "Cr 3d": 23, "the rest": 29}, "states_at_the_fermi_level_per_eV_per_atom_of_its_element": {"Cr 3d": 0.47, "Mn 3d": 0.48}}, "structure": {"cell": {"a": 4.346, "c": 2.669}, "sites": [["Cr", "1a", 0, 0, 0], ["Mn", "2d", "1/3", "2/3", 0.328]], "relaxed_in": "r²SCAN", "starting_structure": "a calculated one from the Alexandria database"}, "ground_state": {"method": "r²SCAN", "program": "our DFT code", "energy_above_hull_meV_per_atom": 29, "magnetic_order": "antiferromagnetic"}, "notes_on_the_results": {"notes": ["Within 1.5 eV of the Fermi level the density of states, per eV and atom and averaged over about 0.1 eV, is highest (2.11) at +1.20 eV. Within 1.5 eV of the Fermi level it is lowest (0.31) at −1.15 eV.", "The remaining notes are on the crystal's structure and ground state.", "Against the structure on which the magnetic orders were first compared, the lowest one's relaxation strains the crystal by up to 3.6% and shifts atoms by up to 0.08 Å."]}, "run_times": {"this_property": ["Our DFT code, r²SCAN single point with density of states (6 atoms, 700 k-points, 3,888-point k-mesh for the density of states, spin-polarised): 17 s on 16 vCPUs (Intel Xeon)."]}}